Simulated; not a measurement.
{"formula": "VNi7", "space_group": "Fm-3m", "property": "relaxed structure and formation energy", "method": {"name": "r²SCAN", "program": "dft", "known_error": "On magnetic metals in our tests, it missed measured formation enthalpies by 0.08 eV per atom and volumes by 2% on average. Its competing phases and elements may have used any of our builds. Put on one zero, their energies agreed within 0.13 meV per atom in nine of ten, but about one magnetic run in fifty ended in another state."}, "notes": ["A learned potential took the relaxation's first steps, and DFT finished it. No distortion of lower symmetry was looked for, except any that an order of spins or orbitals brings, so the crystal may be unstable against one.", "The hull is built from a list of measured and predicted phases of these elements, in the same method. Most of those were relaxed by a learned potential and then loosely by DFT, which in a few left the potential's cell as it was.", "In our tests the cohesive energies of 22 transition metals missed by 0.4 eV per atom on average, and a compound carries its elements' errors in proportion.", "The states at the Fermi level are averaged over about 0.1 eV.", "A label such as Ni1 counts that element's sites, in the structure's order.", "The formation energy is relative to bcc V and ferromagnetic fcc Ni.", "r²SCAN can give a metal moments that are too large, or that the real one lacks, and can choose the wrong order."], "structure": {"cell": {"a": 7}, "sites": [["V", "4a", 0, 0, 0], ["Ni", "4b", 0.5, 0.5, 0.5], ["Ni", "24d", 0, 0.25, 0.25]], "relaxed_in": "r²SCAN", "before_relaxation": {"source": "a calculated one from the Alexandria database", "space_group": "Fm-3m", "cell": {"a": 7.073}, "sites": [["V", "4a", 0, 0, 0], ["Ni", "4b", 0.5, 0.5, 0.5], ["Ni", "24d", 0, 0.25, 0.25]]}}, "values": {"formation_energy_eV_per_atom": -0.047, "energy_above_hull_meV_per_atom": 65, "cohesive_energy_eV_per_atom": 4.7, "band_gap_eV": 0.0, "states_at_fermi_level_per_eV_per_atom": 0.86, "unenhanced_sommerfeld_coefficient_mJ_per_K2_per_mol_of_atoms": 2.02, "density_g_per_cm3": 8.94, "volume_Å3_per_atom": 10.72, "magnetic_order": "ferrimagnetic", "kind_of_order_is_decided_in_this_method": true, "net_moment_μB_per_formula_unit": 2.38, "dimensions_of_bonding": 3, "is_polar": false, "nearest_neighbours_Å": {"Ni–Ni": 2.47, "V–Ni": 2.47}, "neighbours": {"V": "12 Ni at 2.47 Å [cuboctahedron]", "Ni1": "12 Ni at 2.47 Å [cuboctahedron]", "Ni2": "2 V at 2.47 Å and 10 Ni at 2.47 Å [cuboctahedron]"}, "lowest_mixture_of_other_formulas": [{"formula": "VNi3", "space_group": "I4/mmm", "share_of_atoms": 0.5, "formation_energy_eV_per_atom": -0.223, "structure_is_from": "the Materials Project"}, {"formula": "Ni", "share_of_atoms": 0.5}], "energy_above_that_mixture_meV_per_atom": 65}, "notes_on_the_results": {"notes": ["Another structure of this formula, one from Alexandria in space group P-6m2, lies 4 meV per atom above the crystal, which counts as a tie, and has nearly the same volume."]}, "run_times": {"relaxation_and_ground_state": ["The learned potential PET-OMat, first guess at the structure, which DFT may not use (8 atoms): 12 s on 4 vCPUs (AMD EPYC).", "r²SCAN single point (8 atoms, 5×5×5 k-mesh, spin-polarised): 79 s on 4 vCPUs (Intel Xeon).", "r²SCAN relaxation (8 atoms, 432 k-points, spin-polarised, 5 steps): 17 s on 4 vCPUs (Intel Xeon).", "r²SCAN single point, 17 runs: from 3 s (8 atoms, 8×8×8 k-mesh, light settings) to 42 s (8 atoms, 8×8×8 k-mesh, spin-polarised, light settings) on 4 vCPUs, summing to 4.2 min.", "r²SCAN single point, 7 runs (spin-polarised, light settings): from 8 s to 17 s (both of those: 8 atoms, 8×8×8 k-mesh) on 16 vCPUs, summing to 81 s.", "r²SCAN single point with band energies (8 atoms, 1,024 k-points, bands at 96 k-points, spin-polarised): 52 s on 4 vCPUs (Intel Xeon).", "Together these used 49 vCPU-minutes."]}}